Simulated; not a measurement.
{"formula": "C14H14N4O4Zn", "space_group": "Cc", "property": "band gap", "method": {"name": "HSE06, without phonons or spin–orbit coupling, but for the values that name the coupling", "program": "dft", "known_error": "In our tests on crystals other than halides to which it gave 4 to 6 eV, HSE06 missed 14 measured band gaps by 0.4 eV on average, nearly always too narrow, and 28 edges of absorption by as much, either way."}, "caution": "The crystal's structure or ground state is in some doubt; see the notes after the results.", "values": {"band_gap_eV": 4.34, "gap_type": "direct", "valence_top_at": "Γ", "conduction_bottom_at": "Γ", "least_direct_gap_eV": 4.34, "band_gap_with_spin_orbit_eV": 4.33}, "structure": {"cell": {"a": 15.269, "b": 11.624, "c": 9.585, "beta": 118.58}, "sites": [["Zn", "4a", -0.0021, 0.1787, -0.0049], ["C", "4a", 0.0284, 0.289, 0.6031], ["C", "4a", 0.0409, 0.262, 0.7507], ["C", "4a", 0.1014, 0.0205, 0.4644], ["C", "4a", 0.1007, 0.3568, 0.1876], ["C", "4a", 0.1338, 0.4391, 0.3262], ["C", "4a", 0.1696, 0.1078, 0.5066], ["C", "4a", 0.2039, 0.0843, 0.1877], ["C", "4a", 0.2332, 0.4958, 0.3729], ["C", "4a", 0.2596, 0.0994, 0.6499], ["C", "4a", 0.2767, 0.0007, 0.2408], ["C", "4a", 0.3179, 0.4105, 0.424], ["C", "4a", 0.3521, 0.2323, 0.0033], ["C", "4a", 0.372, 0.2607, 0.155], ["C", "4a", 0.4316, 0.2089, 0.9729], ["O", "4a", 0.0332, 0.2825, 0.1749], ["O", "4a", 0.1345, 0.3613, 0.0941], ["O", "4a", 0.3032, 0.3054, 0.4345], ["O", "4a", 0.403, 0.4503, 0.4547], ["N", "4a", 0.1168, 0.0749, 0.0533], ["N", "4a", 0.3231, 0.191, 0.6966], ["N", "4a", 0.4174, 0.1803, 0.8262], ["N", "4a", 0.4647, 0.2636, 0.2788], ["H", "4a", 0.0305, 0.0255, 0.3561], ["H", "4a", 0.0928, 0.3084, 0.5882], ["H", "4a", 0.0755, 0.5042, 0.2947], ["H", "4a", 0.1141, 0.2616, 0.8543], ["H", "4a", 0.1369, 0.3926, 0.4275], ["H", "4a", 0.1537, 0.1827, 0.4312], ["H", "4a", 0.2155, 0.163, 0.255], ["H", "4a", 0.2314, 0.4534, 0.7756], ["H", "4a", 0.2517, 0.4448, 0.9716], ["H", "4a", 0.2761, 0.2306, 0.908], ["H", "4a", 0.3189, 0.2446, 0.6083], ["H", "4a", 0.3118, 0.2827, 0.1799], ["H", "4a", 0.3454, 0.0131, 0.3505], ["H", "4a", 0.4736, 0.1882, 0.7969]], "relaxed_in": "r²SCAN+rVV10", "starting_structure": "a measured one from the Crystallography Open Database"}, "ground_state": {"method": "r²SCAN+rVV10", "program": "dft", "energy_above_hull_meV_per_atom": 191, "band_gap_eV": 3.49, "magnetic_order": "none"}, "notes_on_the_results": {"notes": ["The gap with spin–orbit coupling is HSE06's, less the 0.01 eV that the coupling takes from the gap in r²SCAN on this structure.", "The remaining notes are on the crystal's structure and ground state.", "Its volume ends 5% smaller than in the measured structure from which it began."]}, "run_times": {"this_property": ["HSE06 single point (74 atoms, 2×2×2 k-mesh): 24 s on 32 vCPUs (AMD EPYC).", "r²SCAN single point, 2 runs (74 atoms): 15 s (18 k-points) and 39 s (60 k-points) on 16 vCPUs (AMD EPYC).", "r²SCAN single point with band energies, 2 runs (74 atoms, 18 k-points): 26 s (bands at 16 k-points) and 56 s (bands at 58 k-points) on 16 vCPUs (AMD EPYC).", "r²SCAN+SOC single point with band energies (74 atoms, 18 k-points, with a search for the band edges over many further k-points): 3.5 min on 16 vCPUs (AMD EPYC).", "Together these used 1.8 vCPU-hours.", "Of these, the runs added for a study of the band edges with spin–orbit coupling (methods run: r²SCAN, r²SCAN+SOC) used 92 vCPU-minutes.", "A calculation may also rest on runs that weren't added for it."]}}